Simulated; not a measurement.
{"series": "Quadrupole couplings: perfect cells of amorphous In–Ga–Zn oxide (In:Ga:Zn = 10:1:1)", "what_changes": "the cell, or the atom", "about": "These values are gathered from the members' own records, and the series may have further members that aren't given here. A pair of members is compared in the methods that have both. The methods disagree on it if two put it in opposite orders, each by more than any stated margin, and it's otherwise too close to tell if one is within that margin. Signs are counted likewise. A percentage is null where the mean size is within the margin. Agreement between methods doesn't show that they're right.", "quantities": [{"quantity": "the mean size of ¹¹⁵In's C_Q over a cell's atoms, in MHz", "methods_and_checks": ["Plane-wave PAW DFT in VASP 6.6.1, with the potentials In_d, Ga_d_GW, Zn, O and H, at 450 eV, in a periodic amorphous cell of about 72 metal atoms, made self-consistent at the one k-point (¼, ¼, ¼). Each run begins with a rough one in PBEsol, which in a charged cell gives a BRMIX warning, as it starts from neutral atoms. Every run is a single point at a structure that r²SCAN relaxed in our DFT code, in a cell that a learned potential had quenched. r²SCAN and LAK are meta-GGAs, and HSE06 is a screened hybrid. A quadrupole coupling, as NMR sees it, is C_Q = eQV_zz/h, where V_zz is the largest principal value in size of the electric field gradient at the nucleus, with the atoms at rest and no spin. η is that tensor's asymmetry, from 0 to 1, and near 1 the sign of C_Q means little. Q is 2.85783 for ²H, −25.58 for ¹⁷O, 772 for ¹¹⁵In, 107 for ⁷¹Ga and 122 for ⁶⁷Zn, in mb (Pyykkö, Mol. Phys. 116, 1328, 2018), the last good to 8%. The cores are frozen, so their polarisation is left out. Semicore r²SCAN frees the s and p shells under the metals' d shells, with their _sv_GW potentials at 520 eV. In, Ga and Zn count as bonded to O within 2.65, 2.35 and 2.5 Å, and to H within 2.45, 2.2 and 2.25, and H to O within 1.3. Against PySCF's r²SCAN with all electrons in 11 small molecules, the gradients at In, Ga and Zn were on average 10 to 12% too small with the usual potentials, and 2 to 4% with semicore ones, which free the next s and p shells. With either they were about 4% too small at O, and 3% too large at H. In four cells of amorphous InGaZnO₄, semicore potentials raised In's by 10%, Ga's by 9% and Zn's by 4%. No value here is corrected for that. In five defects' cells with the usual potentials, a cutoff of 600 eV or four k-points moved an element's in r²SCAN by under 1% on average. No larger cell was tried, and no second code has repeated a film. Against seven measured couplings of Zn, Ga and O in crystalline oxides and hydroxides, r²SCAN's median miss was 20%, which misses our bar of 15%, LAK's 20% and HSE06's 18%. r²SCAN's were 20 to 26% too small at three Ga, 43% at the one Zn, and up to 17% too large at three O. With semicore potentials, which we tried afterwards, its median miss was 18%. We found none at In or H, or in a film."], "members": [{"member": "cell 1", "r²SCAN": 191.0, "LAK": 189.0, "HSE06": 201.0, "semicore r²SCAN": 208.0}, {"member": "cell 2", "r²SCAN": 197.0, "LAK": 195.0, "HSE06": 208.0, "semicore r²SCAN": 215.0}, {"member": "cell 3", "r²SCAN": 197.0, "LAK": 196.0, "HSE06": 208.0, "semicore r²SCAN": 214.0}, {"member": "cell 4", "r²SCAN": 201.0, "LAK": 199.0, "HSE06": 212.0, "semicore r²SCAN": 218.0}, {"member": "cell 5", "r²SCAN": 197.0, "LAK": 195.0, "HSE06": 208.0, "semicore r²SCAN": 215.0}, {"member": "cell 6", "r²SCAN": 211.0, "LAK": 209.0, "HSE06": 222.0, "semicore r²SCAN": 228.0}, {"member": "cell 7", "r²SCAN": 213.0, "LAK": 211.0, "HSE06": 225.0, "semicore r²SCAN": 231.0}], "agreement": {"margin": 2.0, "all methods": {"on_each_member's_sign": {"agree": 7, "disagree": 0}, "on_each_pair's_order": {"agree": 17, "disagree": 0, "too_close_to_tell": 4}}, "LAK against r²SCAN": {"on_each_member's_sign": {"agree": 7, "disagree": 0}, "on_each_pair's_order": {"agree": 17, "disagree": 0, "too_close_to_tell": 4}, "mean_difference": -1.86, "mean_absolute_difference_as_percent_of_the_mean_size": 0.9, "mean_absolute_difference_in_changes_between_members_as_percent_of_their_mean_size": 3.1}, "HSE06 against r²SCAN": {"on_each_member's_sign": {"agree": 7, "disagree": 0}, "on_each_pair's_order": {"agree": 17, "disagree": 0, "too_close_to_tell": 4}, "mean_difference": 11.0, "mean_absolute_difference_as_percent_of_the_mean_size": 5.5, "mean_absolute_difference_in_changes_between_members_as_percent_of_their_mean_size": 6.1}, "semicore r²SCAN against r²SCAN": {"on_each_member's_sign": {"agree": 7, "disagree": 0}, "on_each_pair's_order": {"agree": 17, "disagree": 0, "too_close_to_tell": 4}, "mean_difference": 17.4, "mean_absolute_difference_as_percent_of_the_mean_size": 8.7, "mean_absolute_difference_in_changes_between_members_as_percent_of_their_mean_size": 6.1}}}, {"quantity": "the mean size of ⁷¹Ga's C_Q over a cell's atoms, in MHz", "methods_and_checks": ["Plane-wave PAW DFT in VASP 6.6.1, with the potentials In_d, Ga_d_GW, Zn, O and H, at 450 eV, in a periodic amorphous cell of about 72 metal atoms, made self-consistent at the one k-point (¼, ¼, ¼). Each run begins with a rough one in PBEsol, which in a charged cell gives a BRMIX warning, as it starts from neutral atoms. Every run is a single point at a structure that r²SCAN relaxed in our DFT code, in a cell that a learned potential had quenched. r²SCAN and LAK are meta-GGAs, and HSE06 is a screened hybrid. A quadrupole coupling, as NMR sees it, is C_Q = eQV_zz/h, where V_zz is the largest principal value in size of the electric field gradient at the nucleus, with the atoms at rest and no spin. η is that tensor's asymmetry, from 0 to 1, and near 1 the sign of C_Q means little. Q is 2.85783 for ²H, −25.58 for ¹⁷O, 772 for ¹¹⁵In, 107 for ⁷¹Ga and 122 for ⁶⁷Zn, in mb (Pyykkö, Mol. Phys. 116, 1328, 2018), the last good to 8%. The cores are frozen, so their polarisation is left out. Semicore r²SCAN frees the s and p shells under the metals' d shells, with their _sv_GW potentials at 520 eV. In, Ga and Zn count as bonded to O within 2.65, 2.35 and 2.5 Å, and to H within 2.45, 2.2 and 2.25, and H to O within 1.3. Against PySCF's r²SCAN with all electrons in 11 small molecules, the gradients at In, Ga and Zn were on average 10 to 12% too small with the usual potentials, and 2 to 4% with semicore ones, which free the next s and p shells. With either they were about 4% too small at O, and 3% too large at H. In four cells of amorphous InGaZnO₄, semicore potentials raised In's by 10%, Ga's by 9% and Zn's by 4%. No value here is corrected for that. In five defects' cells with the usual potentials, a cutoff of 600 eV or four k-points moved an element's in r²SCAN by under 1% on average. No larger cell was tried, and no second code has repeated a film. Against seven measured couplings of Zn, Ga and O in crystalline oxides and hydroxides, r²SCAN's median miss was 20%, which misses our bar of 15%, LAK's 20% and HSE06's 18%. r²SCAN's were 20 to 26% too small at three Ga, 43% at the one Zn, and up to 17% too large at three O. With semicore potentials, which we tried afterwards, its median miss was 18%. We found none at In or H, or in a film."], "members": [{"member": "cell 1", "r²SCAN": 17.0, "LAK": 17.0, "HSE06": 17.7, "semicore r²SCAN": 18.3}, {"member": "cell 2", "r²SCAN": 13.5, "LAK": 13.6, "HSE06": 14.0, "semicore r²SCAN": 14.5}, {"member": "cell 3", "r²SCAN": 11.9, "LAK": 11.9, "HSE06": 12.3, "semicore r²SCAN": 12.9}, {"member": "cell 4", "r²SCAN": 12.7, "LAK": 12.8, "HSE06": 13.3, "semicore r²SCAN": 13.9}, {"member": "cell 5", "r²SCAN": 16.3, "LAK": 16.3, "HSE06": 16.9, "semicore r²SCAN": 17.6}, {"member": "cell 6", "r²SCAN": 16.6, "LAK": 16.7, "HSE06": 17.2, "semicore r²SCAN": 18.2}, {"member": "cell 7", "r²SCAN": 14.6, "LAK": 14.7, "HSE06": 15.1, "semicore r²SCAN": 15.9}], "agreement": {"margin": 0.2, "all methods": {"on_each_member's_sign": {"agree": 7, "disagree": 0}, "on_each_pair's_order": {"agree": 20, "disagree": 0, "too_close_to_tell": 1}}, "LAK against r²SCAN": {"on_each_member's_sign": {"agree": 7, "disagree": 0}, "on_each_pair's_order": {"agree": 21, "disagree": 0}, "mean_difference": 0.0571, "mean_absolute_difference_as_percent_of_the_mean_size": 0.4, "mean_absolute_difference_in_changes_between_members_as_percent_of_their_mean_size": 2.3}, "HSE06 against r²SCAN": {"on_each_member's_sign": {"agree": 7, "disagree": 0}, "on_each_pair's_order": {"agree": 21, "disagree": 0}, "mean_difference": 0.557, "mean_absolute_difference_as_percent_of_the_mean_size": 3.8, "mean_absolute_difference_in_changes_between_members_as_percent_of_their_mean_size": 4.6}, "semicore r²SCAN against r²SCAN": {"on_each_member's_sign": {"agree": 7, "disagree": 0}, "on_each_pair's_order": {"agree": 20, "disagree": 0, "too_close_to_tell": 1}, "mean_difference": 1.24, "mean_absolute_difference_as_percent_of_the_mean_size": 8.5, "mean_absolute_difference_in_changes_between_members_as_percent_of_their_mean_size": 9.7}}}, {"quantity": "the mean size of ⁶⁷Zn's C_Q over a cell's atoms, in MHz", "methods_and_checks": ["Plane-wave PAW DFT in VASP 6.6.1, with the potentials In_d, Ga_d_GW, Zn, O and H, at 450 eV, in a periodic amorphous cell of about 72 metal atoms, made self-consistent at the one k-point (¼, ¼, ¼). Each run begins with a rough one in PBEsol, which in a charged cell gives a BRMIX warning, as it starts from neutral atoms. Every run is a single point at a structure that r²SCAN relaxed in our DFT code, in a cell that a learned potential had quenched. r²SCAN and LAK are meta-GGAs, and HSE06 is a screened hybrid. A quadrupole coupling, as NMR sees it, is C_Q = eQV_zz/h, where V_zz is the largest principal value in size of the electric field gradient at the nucleus, with the atoms at rest and no spin. η is that tensor's asymmetry, from 0 to 1, and near 1 the sign of C_Q means little. Q is 2.85783 for ²H, −25.58 for ¹⁷O, 772 for ¹¹⁵In, 107 for ⁷¹Ga and 122 for ⁶⁷Zn, in mb (Pyykkö, Mol. Phys. 116, 1328, 2018), the last good to 8%. The cores are frozen, so their polarisation is left out. Semicore r²SCAN frees the s and p shells under the metals' d shells, with their _sv_GW potentials at 520 eV. In, Ga and Zn count as bonded to O within 2.65, 2.35 and 2.5 Å, and to H within 2.45, 2.2 and 2.25, and H to O within 1.3. Against PySCF's r²SCAN with all electrons in 11 small molecules, the gradients at In, Ga and Zn were on average 10 to 12% too small with the usual potentials, and 2 to 4% with semicore ones, which free the next s and p shells. With either they were about 4% too small at O, and 3% too large at H. In four cells of amorphous InGaZnO₄, semicore potentials raised In's by 10%, Ga's by 9% and Zn's by 4%. No value here is corrected for that. In five defects' cells with the usual potentials, a cutoff of 600 eV or four k-points moved an element's in r²SCAN by under 1% on average. No larger cell was tried, and no second code has repeated a film. Against seven measured couplings of Zn, Ga and O in crystalline oxides and hydroxides, r²SCAN's median miss was 20%, which misses our bar of 15%, LAK's 20% and HSE06's 18%. r²SCAN's were 20 to 26% too small at three Ga, 43% at the one Zn, and up to 17% too large at three O. With semicore potentials, which we tried afterwards, its median miss was 18%. We found none at In or H, or in a film."], "members": [{"member": "cell 1", "r²SCAN": 26.0, "LAK": 26.5, "HSE06": 26.6, "semicore r²SCAN": 26.8}, {"member": "cell 2", "r²SCAN": 23.4, "LAK": 24.0, "HSE06": 23.7, "semicore r²SCAN": 24.2}, {"member": "cell 3", "r²SCAN": 15.8, "LAK": 16.2, "HSE06": 16.3, "semicore r²SCAN": 15.8}, {"member": "cell 4", "r²SCAN": 19.6, "LAK": 20.0, "HSE06": 20.1, "semicore r²SCAN": 20.5}, {"member": "cell 5", "r²SCAN": 20.3, "LAK": 20.7, "HSE06": 20.9, "semicore r²SCAN": 20.8}, {"member": "cell 6", "r²SCAN": 18.7, "LAK": 19.0, "HSE06": 19.1, "semicore r²SCAN": 19.5}, {"member": "cell 7", "r²SCAN": 27.4, "LAK": 27.9, "HSE06": 27.8, "semicore r²SCAN": 28.2}], "agreement": {"margin": 0.2, "all methods": {"on_each_member's_sign": {"agree": 7, "disagree": 0}, "on_each_pair's_order": {"agree": 21, "disagree": 0}}, "LAK against r²SCAN": {"on_each_member's_sign": {"agree": 7, "disagree": 0}, "on_each_pair's_order": {"agree": 21, "disagree": 0}, "mean_difference": 0.443, "mean_absolute_difference_as_percent_of_the_mean_size": 2.1, "mean_absolute_difference_in_changes_between_members_as_percent_of_their_mean_size": 2.3}, "HSE06 against r²SCAN": {"on_each_member's_sign": {"agree": 7, "disagree": 0}, "on_each_pair's_order": {"agree": 21, "disagree": 0}, "mean_difference": 0.471, "mean_absolute_difference_as_percent_of_the_mean_size": 2.2, "mean_absolute_difference_in_changes_between_members_as_percent_of_their_mean_size": 2.6}, "semicore r²SCAN against r²SCAN": {"on_each_member's_sign": {"agree": 7, "disagree": 0}, "on_each_pair's_order": {"agree": 21, "disagree": 0}, "mean_difference": 0.657, "mean_absolute_difference_as_percent_of_the_mean_size": 3.0, "mean_absolute_difference_in_changes_between_members_as_percent_of_their_mean_size": 6.2}}}, {"quantity": "the mean size of ¹⁷O's C_Q over a cell's atoms, in MHz", "methods_and_checks": ["Plane-wave PAW DFT in VASP 6.6.1, with the potentials In_d, Ga_d_GW, Zn, O and H, at 450 eV, in a periodic amorphous cell of about 72 metal atoms, made self-consistent at the one k-point (¼, ¼, ¼). Each run begins with a rough one in PBEsol, which in a charged cell gives a BRMIX warning, as it starts from neutral atoms. Every run is a single point at a structure that r²SCAN relaxed in our DFT code, in a cell that a learned potential had quenched. r²SCAN and LAK are meta-GGAs, and HSE06 is a screened hybrid. A quadrupole coupling, as NMR sees it, is C_Q = eQV_zz/h, where V_zz is the largest principal value in size of the electric field gradient at the nucleus, with the atoms at rest and no spin. η is that tensor's asymmetry, from 0 to 1, and near 1 the sign of C_Q means little. Q is 2.85783 for ²H, −25.58 for ¹⁷O, 772 for ¹¹⁵In, 107 for ⁷¹Ga and 122 for ⁶⁷Zn, in mb (Pyykkö, Mol. Phys. 116, 1328, 2018), the last good to 8%. The cores are frozen, so their polarisation is left out. Semicore r²SCAN frees the s and p shells under the metals' d shells, with their _sv_GW potentials at 520 eV. In, Ga and Zn count as bonded to O within 2.65, 2.35 and 2.5 Å, and to H within 2.45, 2.2 and 2.25, and H to O within 1.3. Against PySCF's r²SCAN with all electrons in 11 small molecules, the gradients at In, Ga and Zn were on average 10 to 12% too small with the usual potentials, and 2 to 4% with semicore ones, which free the next s and p shells. With either they were about 4% too small at O, and 3% too large at H. In four cells of amorphous InGaZnO₄, semicore potentials raised In's by 10%, Ga's by 9% and Zn's by 4%. No value here is corrected for that. In five defects' cells with the usual potentials, a cutoff of 600 eV or four k-points moved an element's in r²SCAN by under 1% on average. No larger cell was tried, and no second code has repeated a film. Against seven measured couplings of Zn, Ga and O in crystalline oxides and hydroxides, r²SCAN's median miss was 20%, which misses our bar of 15%, LAK's 20% and HSE06's 18%. r²SCAN's were 20 to 26% too small at three Ga, 43% at the one Zn, and up to 17% too large at three O. With semicore potentials, which we tried afterwards, its median miss was 18%. We found none at In or H, or in a film."], "members": [{"member": "cell 1", "r²SCAN": 3.03, "LAK": 2.82, "HSE06": 3.2, "semicore r²SCAN": 3.03}, {"member": "cell 2", "r²SCAN": 3.07, "LAK": 2.86, "HSE06": 3.24, "semicore r²SCAN": 3.07}, {"member": "cell 3", "r²SCAN": 2.95, "LAK": 2.76, "HSE06": 3.09, "semicore r²SCAN": 2.94}, {"member": "cell 4", "r²SCAN": 3.16, "LAK": 2.94, "HSE06": 3.32, "semicore r²SCAN": 3.15}, {"member": "cell 5", "r²SCAN": 3.32, "LAK": 3.09, "HSE06": 3.5, "semicore r²SCAN": 3.31}, {"member": "cell 6", "r²SCAN": 3.06, "LAK": 2.85, "HSE06": 3.23, "semicore r²SCAN": 3.05}, {"member": "cell 7", "r²SCAN": 3.12, "LAK": 2.89, "HSE06": 3.3, "semicore r²SCAN": 3.11}], "agreement": {"margin": 0.02, "all methods": {"on_each_member's_sign": {"agree": 7, "disagree": 0}, "on_each_pair's_order": {"agree": 18, "disagree": 0, "too_close_to_tell": 3}}, "LAK against r²SCAN": {"on_each_member's_sign": {"agree": 7, "disagree": 0}, "on_each_pair's_order": {"agree": 20, "disagree": 0, "too_close_to_tell": 1}, "mean_difference": -0.214, "mean_absolute_difference_as_percent_of_the_mean_size": 6.9, "mean_absolute_difference_in_changes_between_members_as_percent_of_their_mean_size": 11.9}, "HSE06 against r²SCAN": {"on_each_member's_sign": {"agree": 7, "disagree": 0}, "on_each_pair's_order": {"agree": 19, "disagree": 0, "too_close_to_tell": 2}, "mean_difference": 0.167, "mean_absolute_difference_as_percent_of_the_mean_size": 5.4, "mean_absolute_difference_in_changes_between_members_as_percent_of_their_mean_size": 11.2}, "semicore r²SCAN against r²SCAN": {"on_each_member's_sign": {"agree": 7, "disagree": 0}, "on_each_pair's_order": {"agree": 19, "disagree": 0, "too_close_to_tell": 2}, "mean_difference": -0.00714, "mean_absolute_difference_as_percent_of_the_mean_size": 0.2, "mean_absolute_difference_in_changes_between_members_as_percent_of_their_mean_size": 3.5}}}]}